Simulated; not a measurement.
{"film": "amorphous In–Zn oxide (In:Zn = 1:5)", "defect": "one added H", "series": "Added H atoms in amorphous In–Zn oxide (In:Zn = 1:5), from site to site", "method": "Plane-wave PAW DFT in our DFT code, at the one k-point (¼, ¼, ¼) and at the film's own fixed lattice. r²SCAN found the structures, with the middle of a smooth cutoff at 330 eV in the searches and then at 540 eV. HSE06, DD-PBE0 and HISS are single points at those structures, at 510 eV. DD-PBE0 has 1/ε∞ = 0.253 of exact exchange, by the film's calculated ε∞, and HISS is a double range-separated hybrid. An even number of electrons was relaxed without spin, and then tested for a lower magnetic state in r²SCAN, but in the hybrids only at saddles with a narrow gap. \"HSE06, relaxed\" is no single point, but has each structure converged again in HSE06. At each charge DFT relaxed starting structures about the site, and for a full shell that stayed there a learned potential proposed more. The lowest form at the site was taken, which needn't be the lowest in the cell. Where hops were searched, it then settled, step by step, into any lower minimum that it reaches with its electrons kept, either over less than 0.2 eV or, if that minimum is no hop away, by a way no higher than its lowest hop. Values are for the settled form unless they say otherwise. H was searched throughout one sphere, of radius 3.5 Å about an O, so its forms lie at different places. At +1 it's a hydroxyl. At −1 it was searched as H⁻ on metal, and separately as a hydroxyl beside two electrons that metals trap within 4.2 Å of the H, and a level takes the lower of those in each method unless it says otherwise. That second search mostly began by drawing two metals together as the O between them made way. It had no learned potential, hops or settling, so how fast its form arises is unknown, and charge 0 wasn't started from it. A hop moves an O or H by over 1.5 Å to another site, or changes what an H is bonded to. It keeps any trapped electrons at every minimum and saddle on its way, and in r²SCAN has a barrier back of at least 0.15 eV. Its barrier is r²SCAN's highest saddle over the start, with no zero-point energy or correction for images. Where it has several, those within 0.1 eV of that one were tested too, and some lower ones, as where its prefactor is large. Its rate adds the waiting time over any of them that lengthens the wait by a quarter or more in some method. An untested one may still be the slowest. A rate is along that one way, and counts no time in any minimum but the start. A hop's end may fall further. A single hop may be undone, so these aren't the activation energies of diffusion. Climbing-image nudged elastic bands (NEBs) ran towards the likeliest neighbouring minima. A saddle was sought at each hump, and any that converged was relaxed down both sides, until saddles, or NEBs with no hump, joined the two ends, or a few rounds had run. The lowest hops found are given, with each sort of end in turn. Rates are from harmonic transition-state theory with quantum modes and no thermal expansion, times Skodje and Truhlar's tunnelling factor for a parabolic barrier. A prefactor is one saddle's rate divided by exp(−barrier/kT), so it includes the zero-point energy, which the barrier leaves out. Every method's rate has r²SCAN's prefactor, in which any other mode within 15 cm⁻¹ of zero counts as 15. The modes are the whole cell's, at the lower cutoff. Structures and charges are r²SCAN's. In, Ga and Zn count as bonded to O within 2.65, 2.35 and 2.5 Å, and to H within 2.45, 2.2 and 2.25. A bond to O is broken or made if it passes that by 0.15 Å on both sides. Coordinates are in Å from the O, the vacant site, the H or the middle of two H.", "film's_making": "The film is modelled by 6 cubic, periodic and stoichiometric cells of 150 atoms, with no surface and no hydrogen of their own. A learned potential cooled each from a melt, at 30 K/ps from 1,900 to 700 K, at no pressure. Most compositions were cooled more slowly, but those like this one then tend to crystallise. 2 more of this film's cells were dropped for beginning to crystallise. r²SCAN relaxed the cells to zero pressure, though a cube keeps a shear stress of about 1 GPa, and aged them: it put a vacancy (neutral, and +2) or a proton at each O, or a hydride beside each metal atom, relaxed, undid that and relaxed again, and kept any form that was over 0.04 eV lower with no O–O or metal–metal bond. A wider search can still find lower ones. A sputtered or ALD film isn't made so, and its structure may differ.", "known_errors": "At 34 sites r²SCAN's search was repeated with twice the effort and another seed. Of their 50 lowest barriers, 37 stayed within 0.05 eV. The rest moved by a median of 24%, and three several-fold, mostly as the defect began in another form. At the full cutoff and with opposite finite differences, 12 hops' r²SCAN prefactors moved by 0.08 of a decade (root mean square; 20%), but the harmonic approximation itself wasn't tested. Converged again in cells eight times as large, in r²SCAN at the lower cutoff, 61 barriers moved by 0.10 eV (root mean square; 12% of their mean), and most where the defect rearranges the film widely. Nine more had saddles whose filled level lay over r²SCAN's conduction edge or within 0.3 eV of it, and at least four of those ionised. Even with their electrons kept at the defect, the nine fell by 25% on average (17% in HSE06 at those structures), and two by over 75%. At the same structures, 31 r²SCAN barriers differed in VASP by 0.05 eV (root mean square; 6%). Against the RPA at the same structures, 36 barriers of defects with H were on average 12% lower in r²SCAN, and 7 to 8% in HSE06 and DD-PBE0, while HISS's scattered by 12%. For 24 of bare vacancies, the root mean square difference was 5% in HSE06 and DD-PBE0, 10% in r²SCAN and 14% in HISS. ", "lab_check": "We found no measurement of single hops in a film, or of H⁻'s, so only H⁺'s long-range diffusion was tested. For H⁺ in crystalline In₂O₃, HSE06's diffusivity at 450 °C was 6 times the measured one, within our bar of 30 times, but its activation energy was 44% (0.21 eV) too high, which misses our bar of 25%. In amorphous InGaZnO₄, HSE06's diffusivity (a geometric mean of eight cells) was off from four measured ones by a factor of 12 (from the logarithms' root mean square), within the bar of 30, being about 12 times too low at 100 °C and 19 times too high at 400. Its activation energy was 54% (0.44 eV) over the slope through those four, which misses the bar of 25%, and the other methods' were 46 to 68% over. The search was widened after the first comparison, in which HSE06 had a factor of 14 and 61%. The four are from one study, by way of a later paper's figure, of films rich in H whose ratio we took to be 1:1:1, and don't lie on one line: deuterium's slope up to 200 °C is 0.89 eV, and H's from 300 °C is 1.29. In crystalline ZnO, where we set no bar as measured slopes disagree, HSE06's diffusivity at 300 °C was about 85 times two measured ones, which traps may lower. Models of films' anneals and transistors' drift that were built on like calculations have missed their tests against measurements.", "cell": {"atoms": "In12 Zn60 O78", "side_Å": 12.31, "film's_density_g/cm³": 5.92}, "site": "cell 1, site 141, an O that was chosen at random, apart from its cell's others", "charges": [{"charge": "+1", "start": {"hydrogen_is": "a hydroxyl", "hydrogen": [{"nearest_O_Å": 0.991, "next_O_Å": 1.79, "between_those_O_Å": 2.76, "nearest_O's_metals": "Zn at 2.01 Å (4 O), Zn at 2.08 Å (5 O), In at 2.25 Å (5 O)", "Bader_charge_e": 0.62}]}, "search": "16 relaxations at neighbouring places, 44 NEBs and 52 saddles", "hops": [{"hop": "the proton moves to another O", "saddles_on_the_way": 3, "H_moves_Å": [2.01], "film's_change": {"furthest_move": "O by 1.27 Å", "move_over_0.5_Å": "7 O, 5 Zn and 1 In", "bonds_broken": "3 In–O and 5 Zn–O", "bonds_made": "2 In–O and 4 Zn–O"}, "saddle": {"its_unstable_mode_moves_most": "H", "hydrogen": [{"nearest_O_Å": 1.206, "next_O_Å": 1.26, "between_those_O_Å": 2.46, "nearest_O's_metals": "Zn at 1.97 Å (5 O), Zn at 1.98 Å (5 O), Zn at 2.08 Å (4 O)", "Bader_charge_e": 0.61}], "atoms_within_3.5_Å_of_the_moving_H_xyz": "H 0.00 0.00 0.00; O -0.70 0.76 -0.63; O 0.80 -0.77 0.58; Zn -0.70 2.50 0.29; Zn -2.56 0.47 0.25; Zn 1.97 0.25 1.75; In 1.13 -2.09 -1.27; Zn -0.70 0.70 -2.61; Zn 0.06 -2.30 1.73; O -0.77 -1.52 -2.33; In 2.06 1.66 -1.29; O -1.82 1.39 1.85; O 2.12 -0.29 -2.04; Zn -1.77 -2.51 -0.78; O -0.11 -3.23 0.03; O 1.21 3.18 -0.25; O 3.25 1.02 0.45; O -3.21 -1.25 -0.40", "imaginary_wavenumber_cm⁻¹": 903}, "end": {"hydrogen_is": "a hydroxyl", "hydrogen": [{"nearest_O_Å": 0.994, "next_O_Å": 1.8, "between_those_O_Å": 2.77, "nearest_O's_metals": "Zn at 1.98 Å (4 O), Zn at 2.08 Å (4 O), In at 2.45 Å (6 O)", "Bader_charge_e": 0.61}]}, "end_over_the_start_eV": {"r²SCAN": 0.65, "HSE06": 0.75, "DD-PBE0": 0.76, "HISS": 0.93, "HSE06, relaxed": 0.74}, "barrier_eV": {"r²SCAN": 0.85, "HSE06": 0.97, "DD-PBE0": 0.98, "HISS": 1.23, "HSE06, relaxed": 0.96}, "barrier's_range_across_methods": {"eV": 0.39, "percent_of_their_mean": 39}, "zero-point_change_eV": -0.22, "other_saddles_that_slow_it": [{"over_r²SCAN's_highest_eV": {"r²SCAN": -0.1, "HSE06": -0.15, "DD-PBE0": -0.16, "HISS": -0.28}, "imaginary_wavenumber_cm⁻¹": 62, "zero-point_change_eV": -0.06, "prefactor_THz": {"100 °C": 120.0, "250 °C": 100.0, "400 °C": 94.0}}, {"over_r²SCAN's_highest_eV": {"r²SCAN": -0.16, "HSE06": -0.25, "DD-PBE0": -0.26, "HISS": -0.5}, "imaginary_wavenumber_cm⁻¹": 134, "zero-point_change_eV": -0.03, "prefactor_THz": {"100 °C": 21.0, "250 °C": 19.0, "400 °C": 18.0}}], "rates": {"100 °C": {"prefactor_THz": 73000.0, "log10_of_the_rate_per_second": {"r²SCAN": 3.7, "HSE06": 2.9, "DD-PBE0": 2.9, "HISS": 0.2, "HSE06, relaxed": 3.0}, "range_in_decades": 3.6, "H's_rate_over_D's": 1.1}, "250 °C": {"prefactor_THz": 19000.0, "log10_of_the_rate_per_second": {"r²SCAN": 6.4, "HSE06": 5.9, "DD-PBE0": 5.9, "HISS": 4.3, "HSE06, relaxed": 6.0}, "range_in_decades": 2.2, "H's_rate_over_D's": 1.0}, "400 °C": {"prefactor_THz": 9800.0, "log10_of_the_rate_per_second": {"r²SCAN": 7.9, "HSE06": 7.6, "DD-PBE0": 7.5, "HISS": 6.5, "HSE06, relaxed": 7.6}, "range_in_decades": 1.5, "H's_rate_over_D's": 1.0}}, "notes": ["Its prefactor is unusually large, as the modes are much softer at the saddle. The harmonic rate may be too high.", "Its rates, and H's over D's (in r²SCAN), count the other saddles given too, while the barrier and the prefactor beside them are those of r²SCAN's highest alone. A height over it is from single points at both saddles, as the search left them, with spin tested only at a narrow gap. Relaxed HSE06 takes HSE06's."]}, {"hop": "the proton moves to another O", "saddles_on_the_way": 3, "at_the_highest": "a rearrangement on the way", "H_moves_Å": [1.8], "film's_change": {"furthest_move": "In by 1.30 Å", "move_over_0.5_Å": "3 In, 6 O and 4 Zn", "bonds_broken": "4 In–O and 4 Zn–O", "bonds_made": "3 In–O and 3 Zn–O"}, "saddle": {"its_unstable_mode_moves_most": "In", "hydrogen": [{"nearest_O_Å": 0.97, "next_O_Å": 2.19, "between_those_O_Å": 3.07, "nearest_O's_metals": "In at 2.17 Å (5 O), Zn at 2.18 Å (4 O), In at 2.28 Å (4 O)", "Bader_charge_e": 0.56}], "atoms_within_3.5_Å_of_the_moving_H_xyz": "H 0.00 0.00 0.00; O 0.29 -0.90 0.21; O -1.46 1.38 -0.87; Zn 0.22 2.18 -0.12; O 0.29 1.51 1.71; Zn -2.35 -0.11 0.11; In 0.62 -2.09 -1.58; Zn -0.87 -1.76 1.84; In 1.97 -0.70 1.74; O 1.03 1.85 -1.99; O -2.24 -0.45 2.11; O -0.52 -0.79 -3.05; Zn -1.50 1.30 2.67; O 3.21 0.58 0.75; O -2.76 -1.81 -0.76; In -0.89 1.39 -3.02; Zn 2.55 0.73 -2.21", "imaginary_wavenumber_cm⁻¹": 80}, "end": {"hydrogen_is": "a hydroxyl", "hydrogen": [{"nearest_O_Å": 0.976, "next_O_Å": 1.96, "between_those_O_Å": 2.92, "nearest_O's_metals": "In at 2.15 Å (5 O), Zn at 2.25 Å (4 O), In at 2.29 Å (5 O)", "Bader_charge_e": 0.57}]}, "end_over_the_start_eV": {"r²SCAN": 0.92, "HSE06": 0.88, "DD-PBE0": 0.88, "HISS": 0.81, "HSE06, relaxed": 0.88}, "barrier_eV": {"r²SCAN": 1.13, "HSE06": 1.12, "DD-PBE0": 1.12, "HISS": 1.1, "HSE06, relaxed": 1.12}, "barrier's_range_across_methods": {"eV": 0.03, "percent_of_their_mean": 3}, "zero-point_change_eV": 0.02, "rates": {"100 °C": {"prefactor_THz": 1.2, "log10_of_the_rate_per_second": {"r²SCAN": -3.2, "HSE06": -3.1, "DD-PBE0": -3.1, "HISS": -2.8, "HSE06, relaxed": -3.1}, "range_in_decades": 0.4, "H's_rate_over_D's": 1.0}, "250 °C": {"prefactor_THz": 1.3, "log10_of_the_rate_per_second": {"r²SCAN": 1.2, "HSE06": 1.3, "DD-PBE0": 1.3, "HISS": 1.5, "HSE06, relaxed": 1.3}, "range_in_decades": 0.3, "H's_rate_over_D's": 1.0}, "400 °C": {"prefactor_THz": 1.4, "log10_of_the_rate_per_second": {"r²SCAN": 3.7, "HSE06": 3.8, "DD-PBE0": 3.8, "HISS": 3.9, "HSE06, relaxed": 3.7}, "range_in_decades": 0.2, "H's_rate_over_D's": 1.0}}}, {"hop": "the proton moves to another O", "saddles_on_the_way": 2, "at_the_highest": "H turns on its O", "H_moves_Å": [3.16], "film's_change": {"furthest_move": "O by 1.26 Å", "move_over_0.5_Å": "4 O, 6 Zn and 1 In", "bonds_broken": "3 In–O and 4 Zn–O", "bonds_made": "1 In–O and 3 Zn–O"}, "saddle": {"its_unstable_mode_moves_most": "H", "hydrogen": [{"nearest_O_Å": 0.969, "next_O_Å": 2.37, "between_those_O_Å": 2.98, "nearest_O's_metals": "Zn at 1.97 Å (4 O), Zn at 1.97 Å (5 O)", "Bader_charge_e": 0.52}], "atoms_within_3.5_Å_of_the_moving_H_xyz": "H 0.00 0.00 0.00; O 0.92 0.12 0.26; Zn 1.21 0.44 -1.66; Zn -1.03 -0.48 1.82; O -0.59 -0.10 -2.29; Zn 1.04 1.67 1.48; Zn -1.19 -1.74 -1.31; O -1.44 -2.06 0.90; O 0.95 -2.40 -1.05; O -0.45 2.83 0.69; O -2.57 0.65 1.45; O 0.05 0.54 3.01; O 1.63 2.41 -1.65; Zn -0.14 3.13 -1.22; Zn -0.01 -3.33 0.48", "imaginary_wavenumber_cm⁻¹": 302}, "end": {"hydrogen_is": "a hydroxyl", "hydrogen": [{"nearest_O_Å": 1.006, "next_O_Å": 1.68, "between_those_O_Å": 2.68, "nearest_O's_metals": "Zn at 1.96 Å (4 O), Zn at 1.99 Å (4 O), Zn at 2.03 Å (4 O)", "Bader_charge_e": 0.61}]}, "end_over_the_start_eV": {"r²SCAN": 1.22, "HSE06": 1.23, "DD-PBE0": 1.23, "HISS": 1.29, "HSE06, relaxed": 1.22}, "barrier_eV": {"r²SCAN": 1.44, "HSE06": 1.51, "DD-PBE0": 1.52, "HISS": 1.58, "HSE06, relaxed": 1.51}, "barrier's_range_across_methods": {"eV": 0.14, "percent_of_their_mean": 9}, "zero-point_change_eV": -0.03, "rates": {"100 °C": {"prefactor_THz": 50.0, "log10_of_the_rate_per_second": {"r²SCAN": -5.8, "HSE06": -6.8, "DD-PBE0": -6.8, "HISS": -7.6, "HSE06, relaxed": -6.7}, "range_in_decades": 1.9, "H's_rate_over_D's": 1.2}, "250 °C": {"prefactor_THz": 47.0, "log10_of_the_rate_per_second": {"r²SCAN": -0.2, "HSE06": -0.9, "DD-PBE0": -1.0, "HISS": -1.5, "HSE06, relaxed": -0.9}, "range_in_decades": 1.4, "H's_rate_over_D's": 1.2}, "400 °C": {"prefactor_THz": 48.0, "log10_of_the_rate_per_second": {"r²SCAN": 2.9, "HSE06": 2.3, "DD-PBE0": 2.3, "HISS": 1.8, "HSE06, relaxed": 2.4}, "range_in_decades": 1.1, "H's_rate_over_D's": 1.2}}}]}, {"charge": "−1", "start": {"hydrogen_is": "H on metal", "hydrogen": [{"nearest_O_Å": 2.285, "its_metals": "Zn at 1.66 Å (3 O), Zn at 1.67 Å (3 O)", "Bader_charge_e": -0.43}]}, "search": "22 relaxations at neighbouring places, 17 NEBs and 20 saddles", "ionising": "It can give electrons to the conduction band, as it becomes a hydroxyl. In r²SCAN the lowest such way found has its top 0.82 eV over the start. That is only an upper bound, and has no rate, since the band lies well over its true edge at this k-point.", "hops": [{"hop": "H moves among the metals", "saddles_on_the_way": 2, "H_moves_Å": [3.42], "film's_change": {"furthest_move": "O by 0.95 Å", "move_over_0.5_Å": "3 O and 2 Zn", "bonds_broken": "2 Zn–O", "bonds_made": "4 Zn–O"}, "saddle": {"its_unstable_mode_moves_most": "H", "hydrogen": [{"nearest_O_Å": 2.106, "its_metals": "In at 1.79 Å (4 O), Zn at 1.97 Å (4 O), Zn at 2.07 Å (4 O)", "Bader_charge_e": -0.42}], "atoms_within_3.5_Å_of_the_moving_H_xyz": "H 0.00 0.00 0.00; In 1.79 0.05 0.06; Zn -1.31 -0.48 -1.39; Zn -1.41 0.44 1.44; O -1.60 -1.27 0.51; O -0.86 1.53 -1.61; O 1.34 2.01 0.71; O 1.60 -2.05 -0.58; Zn 0.13 2.83 -0.57; In -0.05 -2.89 0.37; O 2.69 -0.53 1.91; O -0.82 1.88 2.66; O -2.80 1.76 0.68; O -0.48 -0.70 -3.28; O 2.90 0.89 -1.54", "imaginary_wavenumber_cm⁻¹": 255}, "end": {"hydrogen_is": "H on metal", "hydrogen": [{"nearest_O_Å": 2.404, "its_metals": "Zn at 1.71 Å (4 O), In at 1.94 Å (4 O)", "Bader_charge_e": -0.46}]}, "end_over_the_start_eV": {"r²SCAN": 0.37, "HSE06": 0.36, "DD-PBE0": 0.36, "HISS": 0.36, "HSE06, relaxed": 0.34}, "barrier_eV": {"r²SCAN": 0.8, "HSE06": 0.74, "DD-PBE0": 0.74, "HISS": 0.75, "HSE06, relaxed": 0.74}, "barrier's_range_across_methods": {"eV": 0.06, "percent_of_their_mean": 8}, "zero-point_change_eV": -0.02, "rates": {"100 °C": {"prefactor_THz": 4.7, "log10_of_the_rate_per_second": {"r²SCAN": 1.9, "HSE06": 2.7, "DD-PBE0": 2.6, "HISS": 2.6, "HSE06, relaxed": 2.7}, "range_in_decades": 0.8, "H's_rate_over_D's": 1.4}, "250 °C": {"prefactor_THz": 4.2, "log10_of_the_rate_per_second": {"r²SCAN": 5.0, "HSE06": 5.5, "DD-PBE0": 5.5, "HISS": 5.4, "HSE06, relaxed": 5.5}, "range_in_decades": 0.5, "H's_rate_over_D's": 1.3}, "400 °C": {"prefactor_THz": 4.0, "log10_of_the_rate_per_second": {"r²SCAN": 6.6, "HSE06": 7.1, "DD-PBE0": 7.0, "HISS": 7.0, "HSE06, relaxed": 7.1}, "range_in_decades": 0.4, "H's_rate_over_D's": 1.3}}}, {"hop": "H moves among the metals", "saddles_on_the_way": 1, "H_moves_Å": [4.25], "film's_change": {"furthest_move": "In by 1.09 Å", "move_over_0.5_Å": "1 In, 3 O and 1 Zn", "bonds_broken": "1 In–O and 1 Zn–O", "bonds_made": "4 Zn–O"}, "saddle": {"its_unstable_mode_moves_most": "H", "hydrogen": [{"nearest_O_Å": 2.272, "its_metals": "In at 1.83 Å (5 O), In at 2.20 Å (5 O)", "Bader_charge_e": -0.4}], "atoms_within_3.5_Å_of_the_moving_H_xyz": "H 0.00 0.00 0.00; In -0.16 0.11 1.82; In -1.23 -1.49 -1.06; O 0.71 -0.97 -1.93; Zn 0.69 1.06 -1.93; O -2.23 -0.46 0.47; O 1.58 1.21 1.21; Zn -1.55 2.45 0.08; O -0.74 2.32 -1.80; O -0.44 -3.07 0.08; O -1.49 1.94 1.98; O -0.92 -1.71 2.75", "imaginary_wavenumber_cm⁻¹": 192}, "end": {"hydrogen_is": "H on metal", "hydrogen": [{"nearest_O_Å": 2.578, "its_metals": "In at 1.78 Å (4 O)", "Bader_charge_e": -0.4}]}, "end_over_the_start_eV": {"r²SCAN": 0.14, "HSE06": 0.1, "DD-PBE0": 0.1, "HISS": 0.09, "HSE06, relaxed": 0.09}, "barrier_eV": {"r²SCAN": 0.82, "HSE06": 0.76, "DD-PBE0": 0.77, "HISS": 0.76, "HSE06, relaxed": 0.76}, "barrier's_range_across_methods": {"eV": 0.06, "percent_of_their_mean": 8}, "zero-point_change_eV": -0.03, "rates": {"100 °C": {"prefactor_THz": 15.0, "log10_of_the_rate_per_second": {"r²SCAN": 2.1, "HSE06": 2.9, "DD-PBE0": 2.8, "HISS": 2.9, "HSE06, relaxed": 2.9}, "range_in_decades": 0.8, "H's_rate_over_D's": 1.6}, "250 °C": {"prefactor_THz": 13.0, "log10_of_the_rate_per_second": {"r²SCAN": 5.2, "HSE06": 5.8, "DD-PBE0": 5.7, "HISS": 5.8, "HSE06, relaxed": 5.8}, "range_in_decades": 0.6, "H's_rate_over_D's": 1.4}, "400 °C": {"prefactor_THz": 12.0, "log10_of_the_rate_per_second": {"r²SCAN": 6.9, "HSE06": 7.4, "DD-PBE0": 7.3, "HISS": 7.4, "HSE06, relaxed": 7.4}, "range_in_decades": 0.5, "H's_rate_over_D's": 1.3}}}]}], "note_on_the_runs": "A run of rough relaxations has up to four, with the time of all and the steps of the longest.", "run_times": ["rough r²SCAN relaxations of a search, in our DFT code, 10 runs (151 atoms): 281 to 1,140 s each on 4 vCPUs (AMD EPYC, Intel Xeon).", "rough r²SCAN bands, with their saddles and descents, in our DFT code, 53 runs (151 atoms): 80 to 2,722 s each on 8 vCPUs (AMD EPYC, Intel Xeon).", "rough r²SCAN bands, with their saddles and descents, in our DFT code, 8 runs (151 atoms): 129 to 2,447 s each on 4 vCPUs (AMD EPYC, Intel Xeon).", "r²SCAN saddle search and single point, in our DFT code, 6 runs (151 atoms): 265 to 975 s each on 8 vCPUs (Intel Xeon).", "single points in HSE06, DD-PBE0, HISS, with the search for lower states, in our DFT code, 6 runs (151 atoms): 38 to 49 s each on one H100.", "HSE06 saddle search and single point, in our DFT code, 4 runs (151 atoms): 27 to 30 s each on one H100.", "r²SCAN relaxation and single point, in our DFT code, 5 runs (151 atoms): 191 to 493 s each on 8 vCPUs (AMD EPYC, Intel Xeon).", "single points in HSE06, DD-PBE0, HISS, with the search for lower states, in our DFT code, 4 runs (151 atoms): 896 to 2,172 s each on 16 vCPUs (Intel Xeon).", "HSE06 relaxation and single point, in our DFT code, 4 runs (151 atoms): 22 to 27 s each on one H100.", "the whole cell's rough r²SCAN force constants, by finite differences, in our DFT code, 7 runs (151 atoms): 9,160 to 21,207 s each on 4 vCPUs (AMD EPYC, Intel Xeon).", "HSE06 saddle search and single point, in our DFT code (151 atoms): 730 s on 16 vCPUs (Intel Xeon).", "HSE06 relaxation and single point, in our DFT code (151 atoms): 427 s on 16 vCPUs (AMD EPYC).", "the whole cell's rough r²SCAN force constants, by finite differences, in our DFT code, 3 runs (151 atoms): 149 to 169 s each on one H100.", "single points in r²SCAN, HSE06, DD-PBE0, HISS, with the search for lower states, in our DFT code, 5 runs (151 atoms): 37 to 54 s each on one H100."]}